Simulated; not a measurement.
{"formula": "TlUCl6", "space_group": "C2/m", "property": "band gap", "method": {"name": "HSE06, without phonons or spin–orbit coupling", "program": "dft", "known_error": "We have no test on such magnets, and in our tests on four magnetic dioxides of actinides HSE06 missed the measured gap by 0.3 eV on average."}, "notes": ["Whether the gap is direct is judged in the zone of the magnetic cell, which is twice as large as the crystal's primitive cell and folds its bands.", "Spin–orbit coupling, which is left out, may narrow this gap.", "In our tests on 202 insulators with thallium, it took 0.15 eV off the gap in the median, and up to 1.0.", "The remaining notes are on the crystal's structure and ground state.", "The ground state's moments on uranium are the spins alone, without the orbital moments that spin–orbit coupling brings. The real moments on uranium, and their order, may be quite different, or they may vanish.", "r²SCAN+U can choose the wrong magnetic order, or give one to a crystal that really has none."], "structure": {"cell": {"a": 8.557, "b": 9.199, "c": 6.85, "beta": 109.67}, "sites": [["Tl", "2a", 0, 0, 0], ["U", "2d", 0, 0.5, 0.5], ["Cl", "4i", 0.208, 0, 0.5112], ["Cl", "8j", 0.0882, 0.3082, 0.7819]], "relaxed_in": "r²SCAN+U (U = 1 eV on uranium)", "starting_structure": "a calculated one from the Open Quantum Materials Database"}, "values": {"band_gap_eV": 3.6, "gap_type": "indirect", "least_direct_gap_eV": 3.65, "band_gap_with_spin_orbit_eV": null, "sizes_of_the_largest_moments_within_atomic_spheres_μB": {"U": 1.06}}, "ground_state": {"method": "r²SCAN+U", "program": "dft", "energy_above_hull_meV_per_atom": 0, "band_gap_eV": 2.43, "band_gap_with_spin_orbit_eV": 2.13, "magnetic_order": "antiferromagnetic"}, "notes_on_the_results": {"notes": ["HSE06 with spin–orbit coupling isn't set up here for magnets. The change that the coupling makes in r²SCAN+U would leave a gap of 3.30 eV, but what it does to this partly filled shell there needn't hold in HSE06."]}, "run_times": {"this_property": ["HSE06 single point with band energies, 2 runs (16 atoms, 18 k-points, bands at 7 k-points, spin-polarised): 6.8 to 7.4 min each on 32 vCPUs (Intel Xeon).", "PBEsol+U single point, 2 runs (16 atoms, 6 k-points, spin-polarised): 14 to 19 s each on 4 vCPUs (Intel Xeon).", "PBEsol+U search for the lowest filling of the orbitals (16 atoms, 6 k-points, spin-polarised, light settings): 53 s on 4 vCPUs (Intel Xeon).", "Together these used 7.7 vCPU-hours."]}}